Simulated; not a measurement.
{"formula": "SrGa2Se4", "space_group": "I422", "property": "band gap under pressure", "method": {"name": "r²SCAN+rVV10, from cells of slightly less and more volume with the shape and atoms relaxed, at 0 K", "program": "dft", "known_error": "In our tests of r²SCAN on nine mostly stiff crystals without moments, the gap's dE/d ln V was on average 1.0 eV from the measured one and its dE/dP 7 meV per GPa, though a soft crystal's error per GPa can be many times that."}, "notes": ["The remaining notes are on the crystal's structure and ground state.", "The gap in r²SCAN+rVV10 is typically 20 to 30% too narrow, by our tests."], "caution": "Some of these results are doubtful; see the notes after them.", "values": {"gap_slope_with_pressure_meV_per_GPa": -19.3, "gap_slope_with_log_volume_eV": 0.68, "least_direct_gap_slope_with_log_volume_eV": 0.16, "hydrostatic_bulk_modulus_GPa": 35.3}, "structure": {"cell": {"a": 7.71, "c": 6.22}, "sites": [["Sr", "2a", 0, 0, 0], ["Ga", "4c", 0, 0.5, 0], ["Se", "8j", 0.1698, 0.6698, 0.25]], "relaxed_in": "r²SCAN+rVV10", "starting_structure": "a calculated one from the Alexandria database"}, "ground_state": {"method": "r²SCAN+rVV10", "program": "dft", "energy_above_hull_meV_per_atom": 20, "band_gap_eV": 2.17, "magnetic_order": "none"}, "notes_on_the_results": {"notes": ["With 2% less and more volume (steps of 0.02 in ln V), and the shape and atoms relaxed, the pressure changes by +0.75 and −0.66 GPa, which is a bulk modulus of 35.3 GPa. Each 1% of volume changes a by 0.41% and c by 0.19%.", "The r²SCAN+rVV10 gap changes by −12 meV when squeezed and by +15 meV when stretched, so dE/d ln V is 0.68 eV and dE/dP is −19.3 meV per GPa.", "The least direct gap changes by −1 meV when squeezed and by +5 meV when stretched, so its dE/d ln V is 0.16 eV and its dE/dP is −4.5 meV per GPa. The two sides differ, so that slope is rough.", "A slope of under 1 eV in the volume is within the method's error, so even its sign is unsure.", "The remaining notes are on the crystal's structure and ground state.", "The crystal lies 20 meV per atom above another structure of this formula, one from OQMD in space group Fddd.", "Another structure of this formula, one from the Materials Project in space group Cccm, lies 15 meV per atom below the crystal."]}, "run_times": {"this_property": ["r²SCAN+rVV10 relaxation in a fixed cell, 5 runs (7 atoms, 192 k-points): from 15 s (1 step) to 25 s (3 steps) on 4 vCPUs (AMD EPYC), summing to 96 s.", "r²SCAN+rVV10 single point with band energies, 3 runs (7 atoms, 45 k-points, bands at 25 k-points): 11 s each on 4 vCPUs (AMD EPYC), summing to 33 s.", "Together these used 8.6 vCPU-minutes."]}}